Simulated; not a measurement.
{"formula": "Mo8Fe", "space_group": "I4/mmm", "property": "magnetocrystalline anisotropy and orbital moments", "method": {"name": "r²SCAN with spin–orbit coupling, in the projected form, by second variation, summed by tetrahedra", "program": "dft", "known_error": "On 20 ferromagnetic metals in our tests, given their measured structures and orders, it had the measured easy direction for 16 and the anisotropy constant within a factor of two for 10, but another order can reverse its sign. r²SCAN has no unique form for spins that can tilt. On 60 random magnets with small cells, in the DFT code but with smearing, older PAW data and coarser k-meshes, the spin–orbit part in its multicollinear form, which we trust less, differed from the projected form's by a median of 21%, and had the other sign for 6. In the projected form, second variation came within 10% of self-consistent runs for 56 of the 58 of those that had both."}, "notes": ["The anisotropy is for 0 K, and includes the dipolar energy. We haven't tested the orbital moments against measurements.", "An element's sites are numbered as they come in the structure.", "The remaining notes are on the crystal's structure and ground state.", "r²SCAN puts the magnetic metals Cr, Fe and Co too low in energy beside many of their compounds, so one that has been made can seem unstable, most of all where that element is among its competing phases.", "r²SCAN can give a metal moments that are too large, or that the real one lacks, and can choose the wrong order."], "structure": {"cell": {"a": 9.352, "c": 3.148}, "sites": [["Mo", "8h", 0.3346, 0.3346, 0], ["Mo", "8i", 0.3304, 0, 0], ["Fe", "2a", 0, 0, 0]], "relaxed_in": "r²SCAN", "starting_structure": "a calculated one from the Alexandria database"}, "values": {"anisotropy_constant_MJ_per_m3": 0.75, "anisotropy_energy_meV_per_magnetic_atom": 0.65, "easy_axis": "c", "direction_is_clear_of_the_k_point_error": true, "orbital_moments_μB": {"spins along c": {"Mo1": 0.005, "Mo2": 0.0, "Fe": 0.077}, "spins along a": {"Mo1": 0.004, "Mo2": -0.002, "Fe": 0.072}}}, "ground_state": {"method": "r²SCAN", "program": "dft", "energy_above_hull_meV_per_atom": 71, "magnetic_order": "antiferromagnetic"}, "notes_on_the_results": {"notes": ["In the calculated order, spins are parallel out to 6.30 Å, and opposed in all of the Fe–Fe pairs at 6.80 Å and in all at 8.13 Å. The real crystal's pattern can be another.", "Spin–orbit coupling is added to the collinear state by second variation. In r²SCAN the spin moments within atomic spheres are Mo1 ±0.11, Mo2 ±0.12, Fe ±2.92 μB.", "The easy axis is c. Spins at right angles to it, along a, cost 0.65 meV per magnetic atom more, so K = 0.75 MJ/m³, to within about 0.04 from the k-points and how they are summed.", "In meV per magnetic atom, the energy along a less that along c is made of +0.58 from spin–orbit coupling in second variation with smearing, +0.03 from removing the smearing and +0.04 from the dipolar fields between the atoms (without a sample's shape). Half the change in each element's spin–orbit energy is Mo +0.62, Fe −0.04. That splits what two elements cause together equally between them, and would add up to the first part if second order were exact.", "Orbital moments are means over a site's atoms, projected on orthogonalised (Löwdin) atomic orbitals, in second variation, and positive where parallel to the atom's spin.", "The dipolar part is summed over the spin density of the run without spin–orbit coupling. It leaves out each atom's field on itself, taking an atom to be all the points that lie nearest to it.", "In its projected form, r²SCAN sees the spin density only along the direction that is being tested, so a tilt of the spins away from that direction has no exchange field.", "The finest k-mesh has 1,296 points. The directions' energies are summed on it by tetrahedra, which have no smearing but converge more slowly with the k-mesh. The density, the spin and orbital moments and the elements' shares have a Gaussian smearing of 0.1 eV. The PAW data and the cutoff, of 561 eV, are the defaults of the DFT code."]}, "run_times": {"this_property": ["r²SCAN single point (18 atoms, 162 k-points, spin-polarised): 16 s on 8 vCPUs (AMD EPYC).", "NumPy and SciPy, dipolar sum over the spin density: 5 s on 8 vCPUs (AMD EPYC).", "r²SCAN single point with force-theorem magnetic anisotropy, continued from the converged state (18 atoms, 162 k-points, 1,296-point k-mesh for the non-self-consistent bands, spin-polarised): 4.9 min on 8 vCPUs (AMD EPYC).", "Together these used 42 vCPU-minutes."]}}